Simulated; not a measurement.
{"formula": "NiAu3Bi8", "space_group": "R-3", "property": "Mössbauer parameters", "of": {"nucleus": "197Au"}, "method": {"name": "r²SCAN+rVV10", "program": "dft", "known_error": "Those of linear gold(I) were 11 to 38% too small, and those of square-planar gold(III) up to 1.9 mm/s off, most of all where the measured one is near zero."}, "notes": ["Spin–orbit coupling is left out, which can move the gradients at and beside Au and Bi. In our tests it moved some heavy elements' by next to nothing, and Bi's in Bi₂Se₃ by over half.", "The line was fitted to shifts from −1.47 to +2.45 mm/s, so one outside that range may be further off."], "values": {"sites": {"Au": {"isomer_shift_mm_per_s": null, "quadrupole_splitting_mm_per_s": -0.31, "Vzz_1e21_V_per_m2": -2.84, "asymmetry": 0.46, "Vzz_axis": "towards a neighbouring Bi"}}}, "structure": {"cell": {"a": 9.624, "c": 11.881}, "sites": [["Ni", "3a", 0, 0, 0], ["Au", "9e", 0.5, 0, 0], ["Bi", "6c", 0, 0, 0.3726], ["Bi", "18f", 0.0047, 0.2382, 0.1181]], "relaxed_in": "r²SCAN+rVV10", "starting_structure": "a calculated one, made by putting other elements into a structure from the Materials Project or the Crystallography Open Database and relaxing it with the learned potential PET-OMat"}, "ground_state": {"method": "r²SCAN+rVV10", "program": "dft", "energy_above_hull_meV_per_atom": 9, "magnetic_order": "none"}, "notes_on_the_results": {"notes": ["The parameters are for atoms at rest. Velocities are for the γ ray of 77.3 keV. The splitting has the sign of eQVzz, for the ground level's tabulated quadrupole moment Q of +547 mb (Stone, IAEA, INDC(NDS)-0833, 2021).", "At Au the isomer shift comes out as +2.93 mm/s.", "At Au, a coarser mesh of k-points changes the quadrupole splitting by 0.04 mm/s.", "By Löwdin's projections in the DFT code, Au's d orbitals hold 9.60 electrons, and dxy + dx²−y² − (dxz + dyz)/2 − dz² is +0.03, with z along the axis of Vzz. These counts move charge from anions to cations, so they compare only between sites with like neighbours, and to about 0.03 electron. A positive imbalance makes Vzz more positive, but uneven p orbitals, which aren't counted, often outweigh it.", "The isomer shift is against a source in Pt, from the density at the nucleus by a straight line that is fitted to the measured shifts of 12 sites. It misses those by nearly a fifth of their range, so the shift isn't given as a value."]}, "run_times": {"this_property": ["r²SCAN+rVV10 single point with electric field gradients (12 atoms, 648 k-points): 3.7 min on 4 vCPUs (Intel Xeon).", "r²SCAN+rVV10 single point with electric field gradients on a coarser k-mesh as a check (12 atoms, 250 k-points): 51 s on 4 vCPUs (Intel Xeon).", "r²SCAN+rVV10 single point (12 atoms, 250 k-points): 23 s on 16 vCPUs (AMD EPYC).", "Together these used 24 vCPU-minutes."]}}